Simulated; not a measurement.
{"formula": "Ca2RhPdSn4", "space_group": "Amm2", "property": "optical response and colour of a metal", "method": {"name": "r²SCAN", "program": "dft", "known_error": "In our tests on 21 metals, its reflectance near 633 nm missed the measured one by 4 percentage points in the median, but by 19 to 28 in copper, TiN and AuAl₂, and in an earlier test by 38 in VN."}, "notes": ["The spectrum is that of independent particles, without local fields or spin–orbit coupling. The free electrons' damping isn't calculated, but taken as 0.1 eV. The transitions between bands are smeared by 0.1 eV, and their lifetimes, which would smooth peaks and dips, are left out.", "A reflectance is a flat surface's at normal incidence, and the colour is that of its mirror reflection in daylight. They and ε are means over polarisations. The film is free-standing and has that mean ε, and the sunlight is AM1.5G. The sphere is far smaller than the wavelength, and a value for a range is a mean over photon energy.", "The lowest plasmon is taken as the first energy at which ε₁ rises through zero with an ε₂ under 2, or under 5 if that zero is sharp. The strongest peak of energy loss can lie far higher. Over 8 eV ε₁ often grazes zero, so the plasmon can be many eV wide, and another zero could have counted. Its energy hasn't been tested against measurement."], "structure": {"cell": {"a": 7.496, "b": 4.399, "c": 11.013}, "sites": [["Ca", "2a", 0, 0, 0], ["Ca", "2b", 0.5, 0, 0.1345], ["Rh", "2a", 0, 0, 0.2744], ["Pd", "2b", 0.5, 0, 0.859], ["Sn", "4c", 0.2005, 0, 0.7108], ["Sn", "4c", 0.2935, 0, 0.4224]], "relaxed_in": "r²SCAN", "starting_structure": "a calculated one from the Open Quantum Materials Database"}, "values": {"unscreened_plasma_energy_of_free_electrons_eV": 4.54, "least_unscreened_plasma_energy_over_polarisations_eV": 4.06, "polarisation_of_plasmon_and_onset": "along a", "lowest_plasmon_eV": 13.38, "interband_onset_eV": null, "reflectance_percent": {"450 nm": 47, "550 nm": 49, "633 nm": 48, "650 nm": 48}, "permittivity_at_633_nm": {"ε1": 1.0, "ε2": 16}, "interband_ε2": {"0.5 eV": 39, "0.75 eV": 29, "1 eV": 22, "1.25 eV": 19, "1.5 eV": 16, "2 eV": 15, "3 eV": 13, "5 eV": 7.5}, "colour_CIELAB": {"L*": 75, "a*": 1, "b*": 1, "C*": 1}, "sunlight_absorbed_by_an_opaque_piece_percent": 45, "daylight_through_a_10_nm_film_percent": 30, "width_of_hyperbolic_range_eV": 0.0, "absorption_of_a_small_sphere_in_water_um2_per_um3": {"400 to 700 nm": 17, "700 to 1350 nm": 7.8}, "mean_interband_ε2_from_800_to_2500_nm": 24}, "ground_state": {"method": "r²SCAN", "program": "dft", "energy_above_hull_meV_per_atom": 1, "magnetic_order": "none"}, "notes_on_the_results": {"notes": ["The free electrons' plasma energy is 4.54 eV (4.9 along a, 4.6 along b and 4.1 along c). The plasmon is given for light polarised along a, where the crystal conducts best. That polarisation's ε₁ first rises through zero at 1.59 eV, but with an ε₂ of 15 that is too damped to count as a plasmon. The lowest zero that is sharp, or has little loss, is the plasmon at 13.38 eV.", "For light polarised along a, the ε₂ of the transitions between bands is already over 1 at 0.3 eV, the lowest energy that is looked at, so no onset is given. A clear window, in which it stays under 1 just above the plasmon, is looked for only where the plasmon lies under 5 eV.", "At 633 nm, by axis, ε is 2.3 + 15i along a, 4.6 + 13i along b and −4.0 + 19i along c. Depending on the polarisation, it reflects 46% along a, 42% along b and 57% along c, a contrast of 15 points.", "The absorption of a small sphere of it in water has no strong, clear peak between 0.5 and 5 eV, but rises to 70 μm² per μm³ by 5 eV. The sphere's plasmon needs ε₁ near −3.5 and a small ε₂.", "From 1.50 eV to 4.31 eV, ε₁ is negative for one polarisation and positive for another. But to count as hyperbolic it has to be larger in size than ε₂ in both, and no such range is 0.05 eV wide. Within that stretch it comes nearest at 2.12 eV, where ε is 2.6 + 16i along a, 4.5 + 14i along b and −4.8 + 16i along c."]}, "run_times": {"this_property": ["r²SCAN single point with independent-particle optics (8 atoms, 320 k-points, 72 empty bands, k·p interpolation between the k-points): 75 min on 4 vCPUs (AMD EPYC)."]}}